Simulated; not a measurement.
{"formula": "W3O6(P2O7)", "space_group": "P2_1/m", "property": "magnetic moments under pressure", "method": {"name": "r²SCAN+U (U = 3 eV on W), from cells of slightly less and more volume with the shape and atoms relaxed, at 0 K", "program": "dft", "known_error": "In our tests of r²SCAN on three strongly magnetic metals, the net moment's fall with pressure was within 12% of the measured one in two of them, but three times too small in YFe₂, and in 29 crystals whose d ln m/d ln V was 1 or more, another meta-GGA found no magnetic order in half, and typically differed by a factor of two in the rest."}, "notes": ["The values leave out spin–orbit coupling.", "The remaining notes are on the crystal's structure and ground state.", "The magnetic orders were compared without spin–orbit coupling, which is strong on W, and can change which is lowest.", "r²SCAN+U can choose the wrong magnetic order, or give one to a crystal that really has none.", "With a U, an order of the d orbitals can distort a crystal far more than it really does."], "caution": "Some of these results are doubtful; see the notes after them.", "values": {"log_moment_slope_with_log_volume": null, "hydrostatic_bulk_modulus_GPa": null}, "structure": {"cell": {"a": 12.047, "b": 5.342, "c": 15.583, "beta": 90.1}, "sites": [["W", "2e", 0.0843, 0.25, 0.3661], ["W", "2e", 0.131, 0.25, 0.6041], ["W", "2e", 0.2013, 0.25, 0.8389], ["W", "2e", 0.585, 0.25, 0.1405], ["W", "2e", 0.6279, 0.25, 0.9009], ["W", "2e", 0.7023, 0.25, 0.6617], ["P", "2e", 0.2024, 0.25, 0.0635], ["P", "2e", 0.4815, 0.25, 0.3521], ["P", "2e", 0.7014, 0.25, 0.4378], ["P", "2e", 0.9836, 0.25, 0.1532], ["O", "2e", 0.0423, 0.25, 0.2391], ["O", "2e", 0.0727, 0.25, 0.0783], ["O", "2e", 0.1264, 0.25, 0.4821], ["O", "2e", 0.1574, 0.25, 0.7264], ["O", "2e", 0.2164, 0.25, 0.9675], ["O", "2e", 0.5431, 0.25, 0.2688], ["O", "2e", 0.5706, 0.25, 0.4283], ["O", "2e", 0.6265, 0.25, 0.0164], ["O", "2e", 0.6613, 0.25, 0.7709], ["O", "2e", 0.7235, 0.25, 0.5328], ["O", "4f", 0.0255, 0.0008, 0.6132], ["O", "4f", 0.082, 0.5132, 0.8622], ["O", "4f", 0.1938, 0.5017, 0.3345], ["O", "4f", 0.2475, 0.0126, 0.1038], ["O", "4f", 0.2548, 0.5129, 0.6038], ["O", "4f", 0.3032, 0.0039, 0.8336], ["O", "4f", 0.4145, 0.0134, 0.3673], ["O", "4f", 0.4733, 0.5037, 0.1159]], "relaxed_in": "r²SCAN+U (U = 3 eV on W)", "starting_structure": "a measured one from the Crystallography Open Database"}, "ground_state": {"method": "r²SCAN+U", "program": "dft", "energy_above_hull_meV_per_atom": 11, "magnetic_order": "ferrimagnetic", "kind_of_order_is_decided_in_this_method": false}, "notes_on_the_results": {"notes": ["Under pressure the structure rearranges, with atoms moving by up to 0.19 Å, so the numbers that follow may be far off, and don't count as results. With 2% less and more volume (steps of 0.02 in ln V), and the shape and atoms relaxed, in the same magnetic order, the pressure changes by +0.94 and −1.20 GPa, which is a bulk modulus of 53.7 GPa. Each 1% of volume changes a by 0.23%, b by 0.08% and c by 0.69%, and the angles too. The integral of the spin density's size, which is 0.15 μB per atom, changes by −0.17% when squeezed and by +0.45% when stretched, so d ln m/d ln V is 0.16. The net moment changes by +0.001 and −0.004 μB per formula unit.", "Its elastic constants didn't settle whether the structure is mechanically stable, and these results are for it with its symmetry kept.", "The remaining notes are on the crystal's structure and ground state.", "The crystal's relaxation began in space group Pnma with 72 atoms in the primitive cell, and didn't keep that symmetry.", "The magnetic order is undecided, since the lowest states are too close to rank with confidence.", "Against the structure on which the magnetic orders were first compared, the lowest one's relaxation shifts atoms by up to 0.14 Å.", "The ground state's Fermi level lies about 1.5 eV above a gap of about 1.0 eV, with 8 electrons between them for every 72 atoms.", "The crystal comes out as a metal with its U, which suits insulators: a U favours moments, and an order of charges or orbitals that would open a gap can be missed."]}, "run_times": {"this_property": ["r²SCAN+U relaxation in a fixed cell, 8 runs (72 atoms, 96 k-points, spin-polarised): from 10 min (5 steps) to 27 min (14 steps) on 16 vCPUs (AMD EPYC), summing to 2.5 h.", "r²SCAN+U relaxation in a fixed cell (72 atoms, 96 k-points, spin-polarised, 10 steps): 11 min on 32 vCPUs (AMD EPYC).", "Together these used 46 vCPU-hours."]}}